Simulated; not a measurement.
{"material": "amorphous In₈₆Zn₁₄ oxide", "nominal_atomic_percent": {"In": 35.39, "O": 58.85, "Zn": 5.76}, "how_its_cells_were_made": "The learned potential PET-MAD-S 1.6 cooled 6 melts of about 102 atoms (starting temperature 3200 to 3400 K) at 71 to 640 K/ps, with its pressure corrected to DFT's, to 45% of their starting temperature, and then to 300 K in a few ps. VASP, in r²SCAN+rVV10 without spin, then relaxed each glass's atoms and volume at 0 K. Springs kept the hot anions from pairing. So fast a quench leaves more disorder than a real glass has, and the composition may really crystallise or unmix.", "cell": "Number 1 of 6. One cell's values scatter about the glass's.", "atoms_in_the_cell": {"In": 36, "O": 60, "Zn": 6}, "structure": {"method": "A learned potential's quench, last relaxed in r²SCAN+rVV10 by our DFT code.", "cubic_cell_side_angstrom": 10.993, "positions_angstrom": {"In": [[7.09, 9.27, 9.92], [5.81, 0.09, 1.57], [10.98, 6.14, 8.12], [10.07, 2.9, 7.5], [2.08, 1.14, 8.44], [4.16, 4.26, 6.09], [9.74, 0.53, 4.73], [1.17, 5.28, 5.32], [8.52, 6.19, 9.62], [8.8, 1.85, 2.13], [3.91, 0.03, 4.56], [0.79, 6.87, 0.83], [3.05, 2.11, 2.08], [2.81, 7.01, 8.03], [7.02, 9.63, 4.53], [6.91, 1.3, 6.75], [0.27, 9.21, 9.68], [9.26, 9.44, 7.32], [10.83, 3.52, 10.48], [8.12, 1.04, 9.87], [3.16, 9.73, 10.83], [6.25, 3.94, 0.76], [9.59, 7.49, 4.01], [4.01, 7.75, 4.8], [9.24, 4.1, 4.59], [7.46, 6.91, 6.55], [1.57, 2.08, 4.98], [3.12, 4.43, 10.41], [6.41, 3.68, 8.67], [4.95, 9.83, 7.67], [6.06, 7.76, 1.54], [8.77, 5.64, 1.61], [1.12, 9.87, 2.83], [1.53, 9.44, 6.08], [3.55, 5.22, 2.77], [6.27, 2.81, 3.86]], "O": [[3.47, 8.64, 6.75], [2.04, 0.72, 3.38], [10.63, 7.24, 10.07], [6.59, 10.99, 8.64], [10.89, 9.58, 4.55], [6.03, 7.73, 5.22], [3.03, 5.93, 4.74], [9.13, 10.03, 9.37], [1.81, 5.41, 9.04], [4.4, 1.91, 3.87], [6.67, 5.76, 1.95], [6.62, 2.05, 1.94], [0.28, 9.74, 7.64], [1.26, 2.58, 0.87], [10.87, 1.55, 6.1], [2.09, 3.64, 3.43], [8.17, 2.35, 8.18], [1.35, 10.89, 10.22], [7.84, 2.52, 5.19], [4.41, 5.91, 7.32], [5.59, 10.77, 5.89], [2.2, 3.62, 6.25], [8.11, 5.91, 4.77], [3.93, 0.63, 0.8], [10.74, 5.65, 3.85], [7.67, 8.44, 2.82], [2.46, 5.69, 1.01], [7.6, 10.68, 0.54], [6.31, 2.3, 10.26], [0.34, 2.18, 8.93], [2.66, 9.26, 4.28], [5.25, 4.56, 4.29], [3.28, 2.63, 9.38], [6.17, 8.19, 8.28], [10.47, 10.72, 1.79], [5.47, 2.86, 7.01], [4.23, 3.73, 1.36], [7.5, 7.5, 10.89], [1.74, 8.77, 1.21], [5.17, 4.98, 10.02], [10.7, 4.92, 1.03], [9.54, 1.92, 0.18], [8.3, 3.87, 2.72], [2.3, 8.31, 9.54], [2.48, 0.49, 6.3], [5.33, 10.04, 3.27], [9.9, 4.61, 8.97], [8.23, 0.15, 3.35], [10.4, 2.41, 3.54], [4.58, 7.08, 2.86], [8.36, 10.91, 6.2], [9.98, 7.47, 1.94], [10.38, 4.57, 6.32], [7.17, 5.5, 8.08], [8.05, 4.57, 10.88], [5.23, 9.21, 0.26], [9.13, 7.33, 7.88], [1.13, 7.04, 6.63], [3.78, 10.88, 9.01], [8.59, 8.47, 5.54]], "Zn": [[0.47, 3.76, 2.4], [8.85, 9.67, 1.84], [5.54, 6.46, 8.85], [6.37, 6.13, 3.88], [0.31, 0.88, 0.49], [4.62, 1.4, 9.98]]}}, "density": {"method": "The volume that VASP's r²SCAN+rVV10 gave after the learned potential's quench.", "known_error": "It was 4% from the measured density (root mean square) in 45 oxide glasses and dense films.", "g_per_cm3": 6.86}, "thermal_conductivity": {"method": "Calculated by the harmonic theory of Allen and Feldman, in r²SCAN+rVV10 without spin, by our plane-wave PAW DFT code. That relaxed the cell's atoms again at its volume, to 0.003 eV/Å, and found its force constants by perturbation theory, at 500 eV and Γ. They were interpolated to 4×4×4 wavevectors, with the long-ranged forces of the Born charges. A mode's diffusivity sums its couplings to the others by the heat flux, and we gave that sum's delta function a Gaussian's standard deviation of 0.95 meV, which is four spacings of the lower half of the modes. The modes have Bose–Einstein statistics, and the structure is frozen at every temperature. Anharmonicity, the long free paths of sound waves, any electrons' heat and a film's interfaces are left out.", "known_error": "It usually reads low, and it failed its check on films. For about 55 bulk oxide glasses at room temperature, it gave a median 0.8 of the measured value, and 0.65 to 1.1 for eight in ten. About a quarter of those were measured as diffusivities, which we multiplied by our own heat capacities. For 19 oxide and nitride films the median was 0.8 too, but that range was 0.5 to 1.6, and it predicted the changes between one laboratory's films no better than assuming none. In–Zn and In–Ga–Zn oxides read 0.45 to 0.75, and no oxide of Hf or Zr could be checked. Other temperatures are nearly unchecked, and the cold values can be much lower still, as Si₃N₄'s was at 100 K.", "cautions": ["Some of these results are doubtful; see the notes after them."], "at_300_k_w_per_m_k": 0.824, "along_x_y_and_z_at_300_k_w_per_m_k": [0.869, 0.787, 0.816], "by_temperature_w_per_m_k": {"100 K": 0.473, "150 K": 0.615, "200 K": 0.713, "250 K": 0.779, "300 K": 0.824, "400 K": 0.878, "500 K": 0.906, "600 K": 0.923}, "notes_on_the_results": {"cautions": ["In this cell, the Bragg reflections are near or over our limit for a glass, so there may be some crystalline order."]}}, "dielectric_response": {"method": "Perturbation theory in r²SCAN+rVV10 by our DFT code, on a shifted 2×2×2 mesh, with the ions' part from the harmonic modes at Γ. One soft mode can dominate that part in a cell.", "known_error": "These weren't themselves checked against measurements. In 356 oxide cells both constants were a median 2% above those of a method in VASP, whose static constant erred by about 25% against measured oxides. That one was 1.6 to 1.8 times too high for five of nine films with much La or Zr, and only 0.4 to 0.6 of the four highest measured constants, those of Nb₂O₅, SrTa₂O₆, LaLuO₃ and a bismuth borate.", "electronic_dielectric_constant": 4.67, "static_dielectric_constant": 17.8, "mean_born_charges_e": {"In": 3.28, "O": -2.18, "Zn": 2.1}}, "notes_on_the_results": {"remarks": ["3 of the 6 melts showed Bragg peaks at first, and ended amorphous only when cooled again, faster."]}, "run_times": ["r²SCAN+rVV10 relaxation, perturbation theory with a field and Allen–Feldman sums in our DFT code (102 atoms): 690 s on 16 vCPUs (AMD EPYC)."]}